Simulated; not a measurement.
{"formula": "Li3Np2ZrS6", "space_group": "C2/m", "property": "altermagnetism and spin splitting", "method": {"name": "r²SCAN", "program": "dft", "known_error": "Its classing of a given order agreed with a second analysis for all 137 antiferromagnets in our tests, so it is as sure as the calculated order and structure."}, "notes": ["These values belong to the calculated collinear order, which may well not be the real one, and another order would have others.", "The values leave out spin–orbit coupling.", "The remaining notes are on the crystal's structure and ground state.", "A partly filled 5f shell has several states in r²SCAN, and a calculation can end in one that is up to 0.1 eV per atom above the lowest, with another gap and another ranking of the magnetic orders. In our tests, r²SCAN's volumes for metals with moments on uranium, plutonium or americium ran from 6% too small to 15% too large.", "The moments on neptunium are the spins alone, without the orbital moment, which opposes the spin and is usually as large or larger. The real moments on neptunium, and their order, may be quite different, and in many such metals they vanish.", "DFT can miss strong correlation in the 5f bands of neptunium, so the real states at the Fermi level may be quite different.", "r²SCAN can give a metal moments that are too large, or that the real one lacks, and can choose the wrong order."], "values": {"is_altermagnet": false, "largest_spin_moment_within_a_sphere_μB": 3.63}, "structure": {"cell": {"a": 6.756, "b": 11.638, "c": 6.581, "beta": 109.36}, "sites": [["Li", "2a", 0, 0, 0], ["Li", "4g", 0, 0.3457, 0], ["Np", "4h", 0, 0.1711, 0.5], ["Zr", "2d", 0, 0.5, 0.5], ["S", "4i", 0.2665, 0, 0.747], ["S", "8j", 0.2434, 0.3436, 0.7556]], "relaxed_in": "r²SCAN", "starting_structure": "a calculated one from the Alexandria database"}, "ground_state": {"method": "r²SCAN", "program": "dft", "energy_above_hull_meV_per_atom": 49, "magnetic_order": "antiferromagnetic"}, "notes_on_the_results": {"notes": ["In the calculated order, spins are parallel out to 3.98 Å, and opposed in all of the Zr–Zr pairs at 6.58 Å and in all of the Np–Np pairs at 6.58 Å. The real crystal's pattern can be another.", "It isn't an altermagnet, since a translation takes one spin's atoms to the other's, which makes the two spins' bands the same at every k-point. None of the orders that were searched is one."]}}